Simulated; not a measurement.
{"formula": "PuI3", "space_group": "Cmcm", "property": "phonon spectrum", "method": {"name": "harmonic phonons by finite displacements in r²SCAN+rVV10", "program": "The DFT code for the forces and phonopy 4.13 for the interpolation, with our own scripts for the force constants and sums", "known_error": "Our tests against measurement had no spectrum whose electrons changed their state."}, "notes": ["Wavevectors q are in the reciprocal axes of the conventional cell. After ≡ comes the shortest equivalent one.", "The vibrations are calculated without spin–orbit coupling, which can shift them with such heavy atoms.", "We haven't tested the vibrations of any compound of Np, Pu, Am or Cm against measurement.", "The remaining notes are on the crystal's structure and ground state.", "A partly filled 5f shell has several states in r²SCAN, and a calculation can end in one that is up to 0.1 eV per atom above the lowest, with another gap and another ranking of the magnetic orders.", "r²SCAN puts the filled 5f levels of plutonium too high and the empty ones too low, so the real gap may be much wider than r²SCAN's, as it was by 1.5 to 2 eV in our tests of three dioxides.", "r²SCAN+rVV10 can choose the wrong magnetic order, or give one to a crystal that really has none."], "caution": "Some of these results are doubtful; see the notes after them.", "structure": {"cell": {"a": 4.278, "b": 14.075, "c": 9.952}, "sites": [["Pu", "4c", 0, 0.2403, 0.25], ["I", "4c", 0, 0.5793, 0.25], ["I", "8f", 0, 0.1463, 0.567]], "relaxed_in": "r²SCAN+rVV10", "starting_structure": "a calculated one from the Materials Project"}, "values": {"has_imaginary_modes": null, "highest_frequency_cm-1": null, "mean_frequency_cm-1": null, "zero_point_energy_meV_per_atom": null, "vibrational_entropy_J_per_K_mol_atoms": null, "isochoric_heat_capacity_J_per_K_mol_atoms": null}, "ground_state": {"method": "r²SCAN+rVV10", "program": "dft", "energy_above_hull_meV_per_atom": 0, "magnetic_order": "ferromagnetic", "kind_of_order_is_decided_in_this_method": false}, "notes_on_the_results": {"notes": ["The spectrum isn't settled, since shifts of the atoms by about 0.003 Å changed the energy or the moments by more than harmonic forces allow.", "So the following numbers, which the forces give all the same, don't count as values. They may be far off, and show neither that the crystal is stable nor that it would distort. They were found by frozen waves at 6 distinct wavevectors, interpolated by phonopy from a superlattice that is at least 8 Å across. Its magnetic state has less symmetry than its space group, as has any distortion that comes with it, which can split modes, and where it makes two kinds of one named point, the softer is listed. The lowest mode is 248i cm⁻¹ at q = (1/2, 1/2, 1/2).", "At Γ the optical modes are at 91i, 50i, 39, 45, 50, 60, 61, 67, 68, 80, 86, 87, 90, 103, 106, 107, 111, 117, 121, 127 and 129 cm⁻¹. That is without the field of a longitudinal wave, with which the highest is 137 cm⁻¹. The whole spectrum's top is 177 cm⁻¹.", "On the zone's boundary, where a wave doubles the cell, the lowest mode at each point is 248i cm⁻¹ at q = (1/2, 1/2, 1/2), 211i cm⁻¹ at q = (1/2, 1/2, 0), 133i cm⁻¹ at q = (1, 0, 1/2) ≡ (0, 1, 1/2), 115i cm⁻¹ at q = (1, 0, 0) ≡ (0, 1, 0) and 82i cm⁻¹ at q = (0, 0, 1/2).", "With every imaginary mode, which is 18.3% of all, taken as a real one of the same size, the sums over the zone give a mean frequency of 91 cm⁻¹, a zero-point energy of 16.9 meV per atom, and at 298 K an entropy of 49.1 and a heat capacity of 24.5 J/(K·mol of atoms).", "The remaining notes are on the crystal's structure and ground state.", "The ground state's moments on plutonium are the spins alone, without the orbital moments that spin–orbit coupling brings. The real moments on plutonium, and their order, may be quite different, or they may vanish.", "The magnetic order is undecided, since an order that lay near or below parallel spins in rougher runs has no final run on this structure.", "A distortion to a lower symmetry strains the crystal by up to 0.5% and shifts atoms by up to 0.02 Å, which is averaged out in the structure that is given."]}, "run_times": {"this_property": ["r²SCAN+rVV10 single point, 18 runs (spin-polarised): from 3.5 min to 53 min (both of those: 8 atoms, 240 k-points) on 16 vCPUs (AMD EPYC), summing to 11 h.", "r²SCAN+rVV10 single point, 47 runs (16 atoms, 120 k-points, spin-polarised): 18 to 80 min each on 32 vCPUs, summing to 36 h.", "r²SCAN+rVV10 single point, with its SCF unconverged, 70 runs (16 atoms, 120 k-points, spin-polarised): 28 to 85 min each on 16 vCPUs, summing to 57 h.", "PBEsol+U single point, 5 runs (spin-polarised): from 27 s (16 atoms, 12 k-points, light settings) to 96 s (16 atoms, 24 k-points) on 4 vCPUs (AMD EPYC), summing to 4.3 min.", "PBEsol+U search for the lowest filling of the orbitals, 2 runs (16 atoms, 12 k-points, spin-polarised, light settings): 34 s to 4.8 min each on 4 vCPUs (AMD EPYC).", "PBEsol+U relaxation, 2 runs (16 atoms, spin-polarised): 2.3 min (80 k-points, 2 steps) and 7.1 min (24 k-points, 11 steps) on 16 vCPUs (AMD EPYC).", "PBEsol+U single point with band energies (8 atoms, 144 k-points, bands at 85 k-points, spin-polarised): 34 s on 16 vCPUs (AMD EPYC).", "PBEsol+U single point with band energies (8 atoms, 144 k-points, bands at 11 k-points, spin-polarised): 63 s on 4 vCPUs (AMD EPYC).", "PBEsol+U DFPT permittivity and Born charges with their ground state, 2 runs (8 atoms, 576-point k-mesh for the field's response in a reduced basis, spin-polarised): 7.6 min (96 k-points) and 8.3 min (288 k-points) on 32 vCPUs (AMD EPYC).", "phonopy, phonon spectrum and thermal properties from given force constants (8 atoms): 2 s on 4 vCPUs (AMD EPYC).", "Together these used 2239 vCPU-hours."]}}